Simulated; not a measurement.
{"title": "CH₃* → CH₃(g), at a surface Ga atom at the trench's edge on GaAs(001)-β2(2×4)", "sort": "desorption of a radical", "process": "epitaxy on GaAs from the vapour, or its doping, pretreatment or contamination", "equation": "CH₃* → CH₃(g)", "surface": "GaAs(001)-β2(2×4): two As dimers on top and one in a trench. It is clean but for the reacting site. The site is a threefold atom at the trench's edge and the dimer atom that it bears (Ga and As), of which the first bears CH₃ and the second nothing. The step takes place at the first of those two atoms. In the equation, * marks a group on the surface.", "series": [{"series": "desorption of a radical, as the site changes (reaction: CH₃* → CH₃(g); crystal: GaAs; face: (001)-β2(2×4); cover of the other sites: none; other atom's group: nothing)", "what_changes": "the site", "here": "at a surface Ga atom at the trench's edge"}, {"series": "desorption of a radical, as the reaction changes (crystal: GaAs; face: (001)-β2(2×4); cover of the other sites: none; other atom's group: nothing; at a surface Ga atom at the trench's edge)", "what_changes": "the reaction", "here": "CH₃* → CH₃(g)"}, {"series": "desorption of a radical, as the crystal changes (reaction: CH₃* → CH₃(g); face: (001)-β2(2×4); cover of the other sites: none; site: a threefold atom at the trench's edge and the dimer atom that it bears; other atom's group: nothing)", "what_changes": "the crystal", "here": "GaAs, at a surface Ga atom at the trench's edge"}], "method": {"slab": "The slab has 7 atomic layers, and was built at the bulk's r²SCAN+rVV10 lattice constants. Its lowest two layers are held, as is the underside's ending of H on three dangling bonds in four. The top's reconstruction and cover were chosen, and weren't tested against others. For this record DFT relaxed all but the 56 held atoms of the slab's 128 (Ga₄₄As₅₆CH₂₇), in a periodic cell of 15.97 by 15.97 Å at 90° (2.55 nm²) that is 22.5 Å high.", "dft": "Plane-wave PAW DFT in our DFT code, with a cutoff of 510 eV (around which the plane waves fade out), the single k-point (0.25, 0.25), Gaussian smearing of 0.02 eV and a dipole correction. Each gas is one molecule in a box, at the same cutoff. Structures were converged on r²SCAN+rVV10's own forces, to 0.03 eV/Å unless a doubt says otherwise, by our optimiser, in which a learned potential only chooses the next point. Each energy is then a single point with a search for lower electronic states, magnetic ones included. The values in HSE06-D3(BJ), rev-vdW-DF2, RPBE and ωB97M-V are such single points on r²SCAN+rVV10's structures, and not those methods' own minima or saddles. RPBE has no dispersion term, so can put a state that dispersion binds, as it does a large adsorbed molecule, far too high. The values on a finer k-mesh are single points on the same structures. VASP 6.6.1 repeated r²SCAN+rVV10's single points, with its own PAW datasets and a cutoff of 600 eV.", "search": "Where a state's sites or forms were searched, that was done with the potential PET-MAD (PET-MAD-S 1.6, learned from r²SCAN without spin), with D3(BJ) added. DFT relaxed the lowest few, and its lowest is given, passing over any that were seen to have split or swapped atoms. A lower form may exist.", "warnings": "The optimiser's points go through the program's interface for dynamics, which can warn of a trajectory's energy whenever the search jumps to an unrelated structure. A real change of electronic state at a given structure shows against its single point, and is then listed as a doubt."}, "known_errors": ["Too few measurements were found to check this sort of step. Against the measured barrier to methyl's desorption from GaAs(001), whose face and coverage needn't be ours, r²SCAN+rVV10 was 0.37 eV too low (19% of its size). On the same structures the error was 0.26 eV (13%) in HSE06-D3(BJ), 0.36 eV (18%) in rev-vdW-DF2, 0.74 eV (38%) in RPBE.", "On our structures, mostly of non-metals, VASP's single points repeated 133 of r²SCAN+rVV10's barriers to 0.008 eV on average (1% of their mean size), and 159 reaction energies to 0.012 eV (1%). A finer k-mesh moved such values by under 0.01 eV on average (under 1%), and by 0.17 eV at most.", "Energies are electronic ones, extrapolated to no smearing, with no zero-point, thermal or entropy terms and no spin–orbit coupling. They hold for this slab and coverage, and the slab's size wasn't varied for this case."], "values": [{"quantity": "desorption energy", "definition": "The energy that it takes to break the Ga–C bond and carry the radical to the gas, with the surface relaxed before and after. No path between the two was calculated.", "eV": {"r²SCAN+rVV10": 1.58, "HSE06-D3(BJ)": 1.69, "rev-vdW-DF2": 1.6, "RPBE": 1.21, "r²SCAN+rVV10 on a finer k-mesh": 1.58}, "agreement": "The slab's 3 methods with dispersion agree on the sign, and span 0.11 eV, or 7% of r²SCAN+rVV10's value. RPBE, without dispersion, has the same sign as r²SCAN+rVV10."}], "states": {"about": "All of these are r²SCAN+rVV10's, unless a key names another method. An atom's number is its place in the cell, and a bonded neighbour is any atom within about 1.3 times the sum of the covalent radii, which at a saddle can be a mere contact. Bader's charges are left out where their basins were doubtful, and on a slab with covalent bonds between like atoms, where their signs can mislead. Löwdin's are on another scale, and are too positive by the electrons that their orbitals miss, as their mean shows. Atoms' moments are Hirshfeld's. A slab's gap and edges are those of the whole thin slab at its k-points, surface states and underside included, so they aren't the material's own. Those points omit Γ, so they can overstate even the slab's gap, and serve only to compare states. Where a molecule has no bound empty level, its LUMO is a state of its box. The dipole is the whole cell's, and is positive where its positive end is on top.", "each": [{"state": "the surface before", "formula": "Ga₄₄As₅₆CH₂₇", "forms_relaxed_by_dft": 2, "bonded_neighbours_Å": {"Ga14": "C125 1.96, As31 2.47, As4 2.49, As27 2.51", "C125": "H128 1.09, H127 1.09, H126 1.09, Ga14 1.96"}, "loewdin_charges_e": {"Ga14": 0.31, "C125": -0.73, "mean of all atoms": 0.03}, "moments_muB": {"cell": 1.0, "As4": 0.56}, "gap_eV": {"r²SCAN+rVV10": 0.4, "HSE06-D3(BJ)": 0.78}, "band_edges_from_the_vacuum_eV": {"r²SCAN+rVV10": {"highest_filled": -5.25, "lowest_empty": -4.86}, "HSE06-D3(BJ)": {"highest_filled": -5.45, "lowest_empty": -4.67}}, "dipole_e_Å": -0.72, "positions_Å": "As4 8.05 6.82 15.21; Ga14 10.18 6.13 14.12; As27 10.07 4.01 12.78; As31 10.14 7.95 12.44; C125 11.79 6.13 15.24; H126 12.67 5.96 14.62; H127 11.90 7.10 15.74; H128 11.73 5.34 15.99"}, {"state": "the surface after", "formula": "Ga₄₄As₅₆H₂₄", "forms_relaxed_by_dft": 2, "bonded_neighbours_Å": {"Ga14": "As4 2.39, As31 2.41, As27 2.46"}, "loewdin_charges_e": {"Ga14": 0.23, "mean of all atoms": 0.03}, "gap_eV": {"r²SCAN+rVV10": 1.57, "HSE06-D3(BJ)": 2.01}, "band_edges_from_the_vacuum_eV": {"r²SCAN+rVV10": {"highest_filled": -5.35, "lowest_empty": -3.77}, "HSE06-D3(BJ)": {"highest_filled": -5.56, "lowest_empty": -3.55}}, "dipole_e_Å": -0.84, "positions_Å": "As4 8.02 6.72 15.61; Ga14 9.47 6.13 13.81; As27 10.08 3.98 12.78; As31 10.14 7.99 12.43"}, {"state": "CH₃ in the gas", "formula": "CH₃", "bonded_neighbours_Å": {"C1": "H4 1.08, H3 1.08, H2 1.08"}, "loewdin_charges_e": {"C1": -0.48, "mean of all atoms": 0.04}, "moments_muB": {"molecule": 1.0, "C1": 0.82}, "homo_lumo_gap_eV": {"r²SCAN+rVV10": 3.84, "HSE06-D3(BJ)": 4.4}}]}, "run_times": ["relaxations with the learned potential PET-MAD and D3(BJ), 2 runs (124 to 128 atoms): 31 to 34 s each on 8 vCPUs (AMD EPYC).", "r²SCAN+rVV10 relaxation in our DFT code, with the learned potential PET-MAD choosing the steps, 4 runs (124 to 128 atoms): 63 to 1,280 s each on 16 vCPUs (AMD EPYC).", "r²SCAN+rVV10 single point in our DFT code, with a search for lower electronic states, 4 runs (124 to 128 atoms): 169 to 308 s each on 16 vCPUs (AMD EPYC).", "rev-vdW-DF2 single point in our DFT code, with a search for lower electronic states, 2 runs (124 to 128 atoms): 110 to 166 s each on 16 vCPUs (AMD EPYC).", "RPBE single point in our DFT code, with a search for lower electronic states, 2 runs (124 to 128 atoms): 95 to 198 s each on 16 vCPUs (AMD EPYC).", "HSE06-D3(BJ) single point in our DFT code, with a search for lower electronic states (128 atoms): 39 s on one H200.", "r²SCAN+rVV10 single point in our DFT code, with a search for lower electronic states, 2 runs (124 to 128 atoms): 537 to 764 s each on 60 vCPUs (Intel Xeon).", "HSE06-D3(BJ) single point in our DFT code, with a search for lower electronic states (124 atoms): 34 s on one H100.", "ωB97M-V single point in our DFT code, with a search for lower electronic states (124 atoms): 90 s on one H200.", "r²SCAN+rVV10 relaxation of a molecule in our DFT code, with the learned potential PET-MAD choosing the steps (4 atoms): 38 s on 8 vCPUs (AMD EPYC).", "r²SCAN+rVV10 single point of a molecule in our DFT code, with a search for lower electronic states, 2 runs (4 atoms): 19 to 26 s each on 8 vCPUs (AMD EPYC).", "rev-vdW-DF2 single point of a molecule in our DFT code, with a search for lower electronic states (4 atoms): 12 s on 8 vCPUs (AMD EPYC).", "RPBE single point of a molecule in our DFT code, with a search for lower electronic states (4 atoms): 8 s on 8 vCPUs (AMD EPYC).", "HSE06-D3(BJ) single point of a molecule in our DFT code, with a search for lower electronic states (4 atoms): 12 s on 8 vCPUs (AMD EPYC).", "ωB97M-V single point of a molecule in our DFT code, with a search for lower electronic states (4 atoms): 27 s on 8 vCPUs (AMD EPYC)."]}